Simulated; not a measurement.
{"formula": "Os", "space_group": "P6_3/mmc", "property": "relaxed structure and ground state", "method": {"name": "BEEF-vdW", "program": "VASP 6.6.1", "in_general": "The crystal is relaxed with density functional theory in VASP, a plane-wave PAW code, using BEEF-vdW, a nonlocal van der Waals functional that was trained on molecules, solids and surfaces, with spin. DFT starts from a learned potential's guess (PET-MAD or PET-OMat) where that lies near the starting structure, and from the starting structure too where the guess goes far. A few collinear magnetic orders are tried wherever a moment survives, and the relaxation keeps the starting symmetry unless such an order lowers it. All this is at 0 K, for perfectly ordered crystals, without zero-point energy, spin–orbit coupling or a Hubbard U. VASP gives the energies, forces and stresses, and our own optimiser moves the atoms and the cell, with the stress corrected for the finite cutoff."}, "values": {"volume_Å3_per_atom": 14.35, "density_g_per_cm3": 22.02, "formation_energy_eV_per_atom": 0.0, "band_gap_eV": 0.0, "magnetic_order": "none"}, "structure": {"cell": {"a": 2.758, "c": 4.355}, "sites": [["Os", "2c", "1/3", "2/3", 0.25]], "relaxed_in": "BEEF-vdW", "starting_structure": "a measured one from the Crystallography Open Database", "before_relaxation": {"space_group": "P6_3/mmc", "cell": {"a": 2.734, "c": 4.32}, "sites": [["Os", "2c", "1/3", "2/3", 0.25]]}}, "measured": ["Measured at an unlisted temperature: a = 2.734 Å and c = 4.320 Å (Zapiski Vserossijskogo Mineralogicheskogo Obshchestva 127, 41, 1998; COD 9017843). The relaxed volume is 2.6% larger."], "notes_on_the_results": {"notes": ["Relaxed Os: space group P6_3/mmc, 2 atoms in the primitive cell, 14.35 Å³ per atom, 22.02 g/cm³", "Neighbours: Os has 12 Os (6 at 2.70 and 6 at 2.76 Å) [anticuboctahedron].", "Formation energy: 0.000 eV per atom, from hcp Os (space group P6_3/mmc).", "Magnetism: no moments. No lower state came from starting with parallel or opposed spins.", "Band gap (BEEF-vdW): none, so it is a metal. The density of states at the Fermi level, averaged over about 0.1 eV, is 0.62 per eV per atom."]}, "run_times": {"this_calculation": ["VASP, BEEF-vdW single point, 6 runs (light settings): from 18 s (2 atoms, 1,764 k-points) to 75 s (4 atoms, 882 k-points, spin-polarised) on 16 vCPUs, summing to 3.9 min.", "The learned potential PET-OMat, finite-difference Hessian to precondition DFT's relaxation, 2 runs (2 atoms): 8 s each on 4 vCPUs (AMD EPYC).", "VASP, BEEF-vdW relaxation, 2 runs (2 atoms, 3 steps): 46 s (1,764 k-points) and 75 s (4,332 k-points) on 16 vCPUs.", "VASP, BEEF-vdW single point with band energies (2 atoms, 1,764 k-points, bands at 300 k-points): 27 s on 16 vCPUs (Intel Xeon).", "Together these used 1.7 vCPU-hours."]}}